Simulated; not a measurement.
{"formula": "CsBiP2S6", "space_group": "P2_1", "property": "orbital make-up of the electronic states", "method": {"name": "r²SCAN+rVV10, with Löwdin's projections of the states", "program": "our DFT code", "known_error": "In our tests on 61 crystals, our DFT code and VASP agreed within 0.05 eV on a centre and 1 point on a share nine times in ten, but another choice of orbitals often changes a share by 10 to 60% of itself, and typically moves a centre by 0.1 eV, or by 0.3 for an early metal's d and 0.7 for a metal's p."}, "notes": ["Our DFT code projects the states on free atoms' orbitals, made orthogonal by Löwdin's method, and our own script averages over energy, so counts and shares are approximate.", "A shell's centre is the mean energy of the middle 80% of its filled states, over all its element's atoms, and its marks are the means around their 10% and 90% points. Its count includes its share of the bonds, so a formally empty shell has one too.", "Energies are from the valence-band top, and states are counted down to −17 eV. A shell may have gaps between its marks, so its centre is a mean and needn't be a level. Weight in a distant band can pull a mark far out, and the centre too.", "The shares of the highest filled and the lowest empty state are means over any states that are degenerate with them. Those within 0.3 eV can differ, since a flatter band nearby can outweigh that state.", "The rest of the states lies in shells that aren't named, such as most elements' outer s, or in no orbital, as between the atoms. Most metals' empty p shells aren't projected on, so their neighbours' counts and shares take in part of that weight.", "The empty d shell of Cs isn't projected on, so the other atoms' shares take in part of that weight.", "These states are calculated without spin–orbit coupling, which would split Bi 6p and Cs 5p.", "The remaining notes are on the crystal's structure and ground state.", "Without spin–orbit coupling, the gap in r²SCAN+rVV10 of a compound of Pb, Bi or Po can be far wider than the real one, as it is in PbTe and Bi₂Te₃.", "With spin–orbit coupling a gap in r²SCAN+rVV10 is usually too narrow, so it needn't be nearer the real one than the gap without."], "structure": {"cell": {"a": 6.805, "b": 7.374, "c": 10.517, "beta": 94.54}, "sites": [["Cs", "2a", 0.2311, 0, 0.0069], ["Bi", "2a", 0.2801, 0.7768, 0.4846], ["P", "2a", 0.1791, 0.3084, 0.336], ["P", "2a", 0.2709, 0.544, 0.219], ["S", "2a", 0.0622, 0.7315, 0.2519], ["S", "2a", 0.0814, 0.7165, 0.7379], ["S", "2a", 0.1569, 0.4239, 0.5133], ["S", "2a", 0.2816, 0.4758, 0.0384], ["S", "2a", 0.404, 0.1234, 0.3377], ["S", "2a", 0.472, 0.1275, 0.6823]], "relaxed_in": "r²SCAN+rVV10", "starting_structure": "a guess, made by putting other elements into another crystal's structure, and relaxing or resizing it with learned potentials"}, "values": {"filled_shells": {"Cs 5p": {"electrons_per_atom": 6.0, "centre_eV": -6.92, "lower_mark_eV": -7.2, "upper_mark_eV": -6.4}, "Bi 6s": {"electrons_per_atom": 2.0, "centre_eV": -9.82, "lower_mark_eV": -12.5, "upper_mark_eV": -3.8}, "Bi 6p": {"electrons_per_atom": 2.1, "centre_eV": null, "lower_mark_eV": null, "upper_mark_eV": -1.6}, "P 3p": {"electrons_per_atom": 2.9, "centre_eV": null, "lower_mark_eV": null, "upper_mark_eV": -2.4}, "S 3p": {"electrons_per_atom": 4.6, "centre_eV": -1.98, "lower_mark_eV": -5.8, "upper_mark_eV": -0.3}}, "shares_within_0.3_eV_of_the_valence_band_top_percent": {"S 3p": 92, "P 3p": 2, "Bi 6s": 1, "Bi 6p": 1, "the rest": 4}, "shares_within_0.3_eV_of_the_conduction_band_bottom_percent": {"Bi 6p": 51, "S 3p": 27, "P 3p": 7, "the rest": 15}, "shares_of_the_highest_filled_state_percent": {"S 3p": 92, "P 3p": 3, "Bi 6p": 1, "the rest": 4}, "shares_of_the_lowest_empty_state_percent": {"Bi 6p": 49, "S 3p": 25, "P 3p": 11, "the rest": 16}}, "ground_state": {"method": "r²SCAN+rVV10", "program": "our DFT code", "energy_above_hull_meV_per_atom": 0, "magnetic_order": "none"}, "notes_on_the_results": {"notes": ["Part of Bi 6p lies far down, among the s bands, which pull its lower mark down to −10.7 eV, and can pull its centre too, which comes out at −3.67 eV, so neither is given as a value.", "Part of P 3p lies far down, among the s bands, which pull its lower mark down to −12.8 eV, and can pull its centre too, which comes out at −6.78 eV, so neither is given as a value.", "The highest energy at which Cs 5p holds most of the states is −6.59 eV, and the next band begins 1.15 eV above that."]}, "run_times": {"this_property": ["Our DFT code, r²SCAN+rVV10 single point with density of states (20 atoms, 48 k-points, 384-point k-mesh for the density of states): 2.1 min on 16 vCPUs (Intel Xeon)."]}}